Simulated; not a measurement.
{"fragment": "NH3", "formula": "H3N", "covered_by": "CH2CHCH2*, 2 in the cell, or 2.0 a nm²", "face": "Rh(111)", "about": "Part of a network of reactions for the thermal atomic layer deposition of Rh on itself. The slab was cut from the crystal at rev-vdW-DF2's lattice (a = 3.811 Å), and is 6.6 Å thick, with its lowest 50% of atoms held. In rev-vdW-DF2's tests of this slab with Cl, CO and an adatom, a finer k-mesh than the energies' moved an energy of adsorption by up to 0.01 eV (0.6%), a wider cell (where the site was the same) by 0.04 eV (2.1%), and more held layers by 0.06 eV (3.0%), where the percentages are of those energies' mean size. The clean slab has no moment in rev-vdW-DF2, but r²SCAN+rVV10 has a magnetic state that is 3 meV an atom lower, which isn't used.", "method": "Plane-wave PAW DFT in our DFT code. rev-vdW-DF2 made the structures and vibrations, from starts that learned potentials proposed, and r²SCAN+rVV10, optB88-vdW and RPBE are single points on those structures. optB88-vdW is close kin to rev-vdW-DF2, so their agreement shows little. RPBE has no dispersion, so it binds large fragments too weakly, to the slab and to each other. A star marks what is adsorbed. Energies are electronic, with no zero-point energy unless they say so. PET-MAD ran with D3 dispersion. The slab is Rh64, with its lowest 32 atoms held, in a cell of 1.01 nm² by 22.5 Å, with a dipole correction. Its k-mesh is 2×2 shifted for structures and 3×3 shifted for energies, which are extrapolated from a Gaussian smearing of 0.2 eV. Each energy had a search for lower electronic states. rev-vdW-DF2's also tested for a magnet, and the other methods have spin only where it found one. In a bond or a structure the slab's atoms are marked (s) and the layer's (l), and z is from the slab's highest atom under the layer alone. Atoms count as bonded within 1.22 times the sum of their covalent radii plus 0.1 Å, and hollows of different stacking aren't told apart. Wavenumbers are with the slab held still, so by the reduced mass the stretch of a bond to one of its atoms is too low, by up to about half where that atom is much the lighter. The layer is held still too, so the stretch of a heavy atom's bond to one of its light atoms can be several times too low. The layer's copies are spectators, and whatever the equation names is added to them. Every structure has that same count, which stay whole on the slab but are arranged anew, and its energy is taken against the layer alone, as its own search arranged it, which needn't be the lowest way. What is added can squeeze the spectators into the rest of a small cell, which can cost more than on a wide face at this coverage. Only a metal atom that is added, bare or in a complex, may bond to spectators, and not if one of its ligands is their like. Any other bond to one counts as another species, and so as another step. Whether such a layer would form, or last at a process's temperature, isn't tested here.", "the_layer_alone_in_rev-vdW-DF2": {"copies_by_their_bonds": {"C to 1 Rh (×3)": 2}}, "known_errors": ["Against 9 binding energies of H, O and small molecules on Ru, Rh and Ir, derived from measurements, the mean absolute error was 0.33 eV (29% of the mean size) in rev-vdW-DF2, 0.49 (43%) in r²SCAN+rVV10, 0.33 (29%) in optB88-vdW and 0.29 (25%) in RPBE. In rev-vdW-DF2, all of them were too strong. RPBE's error is mostly that of NH₃ and two alkanes, which it binds too weakly or not at all. In rev-vdW-DF2, 7 differences between them of over 0.2 eV (0.61 on average) were 25% off, and 100% had the right sign. So rev-vdW-DF2 missed our pass mark (0.2 eV and 25%, with differences under 50% off and 85% right in sign). Trends between faces are barely tested. No measured case had a halogen, a precursor or a large ligand, or was on Mo or a compound.", "That check is of clean faces. Among spectators only two values were checked, water's binding among O on Ru and CO's barrier to burning among O on Rh (with 0.44 of a layer, against the measured 0.5), and the mean absolute error was 0.18 eV (20% of the mean size) in rev-vdW-DF2, 0.33 (37%) in r²SCAN+rVV10, 0.18 (21%) in optB88-vdW and 0.27 (30%) in RPBE. These are too few for a pass.", "A lower arrangement may exist. A fragment that is no step's reactant has seldom had such a start.", "Of 161 random states and tops on covered faces, a search twice as long from another seed found one lower by over 0.1 eV for 29 (18%), by 1.12 eV at most, and only a higher one for 25. It found one for 1 of the 2 that had none.", "In 14 random cases with no spin in the narrower cells, VASP's r²SCAN+rVV10 gave the saddles' heights over their two ends within 0.008 eV of this program's on average (1.0% of their mean size), and 0.04 eV at worst."], "search": "The learned potential PET-MAD relaxed 72 starts, and then 32 changes to the lowest. Another learned potential relaxed the lowest again. DFT relaxed 4 of the proposed structures.", "reaction": "NH3(g) → NH3*", "its_energy_eV": {"covered": {"rev-vdW-DF2": -0.9, "r²SCAN+rVV10": -1.02, "optB88-vdW": -0.91, "RPBE": -0.35, "range": "0.67 eV, 84% of their mean size (0.12 eV without RPBE)", "signs": "agree"}, "clean": {"rev-vdW-DF2": -1.14, "r²SCAN+rVV10": -1.26, "optB88-vdW": -1.13, "RPBE": -0.59}}, "rise_from_the_clean_face_eV": {"rev-vdW-DF2": 0.23, "r²SCAN+rVV10": 0.24, "optB88-vdW": 0.22, "RPBE": 0.24, "range": "0.02 eV, 9% of their mean size (0.02 eV without RPBE)", "signs": "agree"}, "in_rev-vdW-DF2": {"bonded": "N to 1 Rh", "bonded_on_the_clean_face": "N to 1 Rh", "bonds_to_the_slab_Å": {"N1–Rh(s)": [2.15]}, "own_bonds_Å": {"N1–H2": 1.02, "N1–H3": 1.02, "N1–H4": 1.02}, "bader_charge_e": 0.16, "bader_charges_e": {"N1": -0.98, "H2": 0.38, "H3": 0.38, "H4": 0.38}, "work_function_eV": {"the_layer_alone": 4.41, "with_it": 3.8}, "wavenumbers_cm-1": "84 110 113 346 583 586 1098 1567 1572 3308 3430 3437", "to_the_nearest_spectators_Å": ["H3–H(l) 3.01", "H3–H(l) 3.22"], "structure_Å": "N1 0.00 0.00 2.06; H2 0.05 0.97 2.38; H3 -0.85 -0.44 2.42; H4 0.82 -0.51 2.40; Rh(s) -0.01 -0.04 -0.09; H(l) -3.75 -1.26 2.46; H(l) -0.39 -3.62 2.48"}, "run_times": ["a search for a fragment's layers with the learned potential PET-MAD (136 atoms): 3,012 s on 16 vCPUs (AMD EPYC).", "anneals by molecular dynamics, and relaxations with a learned potential, and not DFT (80 atoms): 85 s on one shared H100.", "relaxations with a learned potential, and not DFT, 2 runs (80 to 84 atoms): 1 to 2 s each on one shared H100.", "rev-vdW-DF2 relaxation of a slab in our DFT code, 8 runs (80 to 84 atoms): 67 to 182 s each on 16 vCPUs (AMD EPYC, Intel Xeon).", "rev-vdW-DF2 single point on a slab in our DFT code, with a search for lower electronic states, 4 runs (80 to 84 atoms): 34 to 1,005 s each on 16 vCPUs (AMD EPYC, Intel Xeon).", "a search for a fragment's poses with the learned potential PET-MAD (68 atoms): 59 s on 16 vCPUs (AMD EPYC).", "a search for a fragment's poses among spectators with the learned potential PET-MAD (84 atoms): 248 s on 16 vCPUs (AMD EPYC).", "r²SCAN+rVV10 single point on a slab in our DFT code, with a search for lower electronic states, 2 runs (80 to 84 atoms): 231 to 276 s each on 16 vCPUs (AMD EPYC, Intel Xeon).", "optB88-vdW single point on a slab in our DFT code, with a search for lower electronic states, 2 runs (80 to 84 atoms): 52 to 75 s each on 16 vCPUs (AMD EPYC).", "RPBE single point on a slab in our DFT code, with a search for lower electronic states, 2 runs (80 to 84 atoms): 37 to 184 s each on 16 vCPUs (AMD EPYC, Intel Xeon).", "rev-vdW-DF2 force constants of an adsorbate by finite differences in our DFT code (84 atoms): 1,500 s on 16 vCPUs (Intel Xeon)."]}